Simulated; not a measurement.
{"formula": "CuInSiS4", "space_group": "I-4", "property": "Raman spectrum", "method": {"name": "harmonic modes at Γ, from force constants, Born charges and Raman tensors by perturbation theory in r²SCAN, with Placzek's formula for a powder's areas at 532 nm and 300 K, off resonance", "program": "The DFT code, with our own scripts for the modes, their symmetries and their areas", "known_error": "In our tests on 40 insulators, half of 110 measured Raman lines were met within 1.4%, and nine in ten within 7%; the line of largest area was the one that is measured strongest in 8 of 10 crystals (whose spectra we took from memory), and no efficiency was set against a measured one."}, "notes": ["Strongest means of largest area. Widths aren't calculated, and a narrow line may stand taller.", "Only a few kinds of bond are examined in naming a mode's motion, so it may also stretch others.", "The remaining notes are on the crystal's structure and ground state.", "r²SCAN puts Cu's and Ag's filled d levels too high, so such a compound's gap is typically 0.6 to 1.1 eV too narrow, and can close."], "caution": "Some of these results are doubtful; see the notes after them.", "structure": {"cell": {"a": 5.597, "c": 9.74}, "sites": [["Cu", "2a", 0, 0, 0], ["In", "2b", 0, 0, 0.5], ["Si", "2c", 0, 0.5, 0.25], ["S", "8g", 0.2167, 0.2547, 0.1375]], "relaxed_in": "r²SCAN", "starting_structure": "a calculated one, made by putting other elements into a structure from the Materials Project or the Crystallography Open Database and relaxing it with the learned potential PET-OMat"}, "values": {"lines_allowed_by_symmetry": 13, "strongest_line_cm-1": 295, "strongest_line_percent_of_area": 59, "strongest_line_efficiency_1e-9_per_cm_per_sr": 4700, "total_efficiency_1e-9_per_cm_per_sr": 8000, "lines": [{"frequency_cm-1": 85, "symmetry": "E", "area_percent_of_strongest": 10, "kinetic_energy_and_motion": "Cu 41%, S 40%, In 17%"}, {"frequency_cm-1": 89, "symmetry": "B", "area_percent_of_strongest": "<1", "kinetic_energy_and_motion": "Cu 49%, In 42%"}, {"frequency_cm-1": 128, "symmetry": "E", "area_percent_of_strongest": 6, "kinetic_energy_and_motion": "S 32%, In 29%, Cu 24%"}, {"frequency_cm-1": 193, "symmetry": "B", "area_percent_of_strongest": 18, "kinetic_energy_and_motion": "S 52%, Cu 30%, In 15%"}, {"frequency_cm-1": 215, "symmetry": "A", "area_percent_of_strongest": 5, "kinetic_energy_and_motion": "S 100%"}, {"frequency_cm-1": 232, "symmetry": "E", "area_percent_of_strongest": 12, "kinetic_energy_and_motion": "S 69%"}, {"frequency_cm-1": 235, "symmetry": "B", "area_percent_of_strongest": 2, "kinetic_energy_and_motion": "S 68%, Si 30%"}, {"frequency_cm-1": 295, "symmetry": "A", "area_percent_of_strongest": 100, "kinetic_energy_and_motion": "S 100%"}, {"frequency_cm-1": 326, "symmetry": "E", "area_percent_of_strongest": 3, "kinetic_energy_and_motion": "S 84%"}, {"frequency_cm-1": 343, "symmetry": "B", "area_percent_of_strongest": 12, "kinetic_energy_and_motion": "S 92%"}, {"frequency_cm-1": 393, "symmetry": "A", "area_percent_of_strongest": "<1", "kinetic_energy_and_motion": "S 100%"}, {"frequency_cm-1": 469, "symmetry": "B", "area_percent_of_strongest": "<1", "kinetic_energy_and_motion": "Si 59%, S 41%; stretches Si–S"}, {"frequency_cm-1": 521, "symmetry": "E", "area_percent_of_strongest": "<1", "kinetic_energy_and_motion": "Si 63%, S 37%; stretches Si–S"}], "optical_modes_by_where_symmetry_allows_them": {"Raman": "3A", "Raman and infrared": "5B + 5E"}, "mean_electronic_permittivity": 6.22}, "ground_state": {"method": "r²SCAN", "program": "dft", "energy_above_hull_meV_per_atom": 0, "magnetic_order": "none"}, "notes_on_the_results": {"notes": ["In the vibration at 295 cm⁻¹, with the largest move of an atom taken as 0.1 Å, the first-order changes of length include +0.07 Å for Cu–S (2.30 Å long) and −0.09 Å for In–S (2.49 Å long).", "With a least direct gap of only 1.90 eV in r²SCAN, the Raman strengths are rough, and in our test a gap of 1.2 eV gave ZnO the wrong strongest line. They grow fast as a gap narrows, so any error in the gap shows in them, and a laser of 2.33 eV that is near the real gap, or above it, gives other strengths, by resonance.", "Polar modes are given at their transverse frequencies, with only the Raman area that is scattered within about 15 cm⁻¹ of those. Their longitudinal and oblique waves scatter at other frequencies, up to 543 cm⁻¹, and are left out of the lines, the total and the shares.", "A separate calculation of its harmonic spectrum, by frozen waves, found no imaginary mode at its own wavevectors."]}, "run_times": {"this_property": ["r²SCAN DFPT Γ-point phonons, permittivity and Born charges with their ground state (7 atoms, 5×5×5 k-mesh, further k-points of its own for the field's response): 25 s on 16 vCPUs (AMD EPYC).", "r²SCAN DFPT Raman tensors and χ⁽²⁾ with their ground state (7 atoms, 4×4×4 k-mesh, 6×6×6 k-mesh for the density and further k-points of its own for the field's response): 73 s on 16 vCPUs (AMD EPYC).", "Together these used 26 vCPU-minutes."]}}